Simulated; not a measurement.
{"formula": "KSmF4", "space_group": "Pnma", "property": "elastic stiffness", "method": {"name": "r²SCAN, from the stresses under strains of about 1% with the atoms relaxed, at 0 K", "program": "our DFT code", "known_error": "In our tests of r²SCAN on semiconductors and insulators without moments, the bulk modulus was typically 6% from the measured one (167 crystals), and the shear modulus 4%, mostly too high (57)."}, "notes": ["The constants are the independent ones, in Voigt's notation, with x along a and y in the plane of a and b.", "The first three moduli are a polycrystal's, as Hill's means of Reuss's and Voigt's bounds, and they give the sound speeds and the Debye temperature. The hydrostatic bulk modulus is a single crystal's, in the limit of zero pressure. The minimum conductivity is Cahill's estimate of what vibrations alone would carry in the same solid fully disordered, at high temperature, and isn't the crystal's.", "An elastically stable crystal can still have unstable vibrations.", "With 4f held in the core, any softening from those electrons' order or their response to a strain is left out. In our tests on 19 such crystals of trivalent lanthanides, eight of them elements, the bulk modulus was typically 4% from the measured one.", "The remaining notes are on the crystal's structure and ground state.", "Sm is calculated as trivalent, with its 4f electrons held in the core, so their moment and levels are left out. Its PAW file is pslibrary's, regenerated with an added f projector that was set by agreement with VASP.", "Sm's empty 4f level may really lie below the conduction band, and narrow the gap.", "The gap in r²SCAN is usually too narrow, unless a real 4f level lies inside it."], "caution": "The crystal's structure or ground state is in some doubt; see the notes after the results.", "structure": {"cell": {"a": 6.154, "b": 3.673, "c": 15.447}, "sites": [["K", "4c", 0.2226, 0.25, 0.2024], ["Sm", "4c", 0.2514, 0.25, 0.9401], ["F", "4c", 0.0045, 0.25, 0.058], ["F", "4c", 0.0913, 0.25, 0.8082], ["F", "4c", 0.1045, 0.25, 0.3669], ["F", "4c", 0.1357, 0.25, 0.5367]], "relaxed_in": "r²SCAN", "starting_structure": "a measured one from the Crystallography Open Database"}, "values": {"bulk_modulus_GPa": 69.4, "shear_modulus_GPa": 33.2, "young_modulus_GPa": 85.8, "poisson_ratio": 0.29, "elastically_stable": true, "elastic_constants_GPa": {"C11": 119, "C12": 54.7, "C13": 50.4, "C22": 142, "C23": 39.0, "C33": 89.1, "C44": 26.3, "C55": 35.4, "C66": 39.2}, "density_g_per_cm3": 5.05, "hydrostatic_bulk_modulus_GPa": 67.8, "bulk_modulus_bounds_GPa": [67.8, 71.0], "shear_modulus_bounds_GPa": [32.4, 33.9], "universal_anisotropy_index": 0.29, "bulk_over_shear_modulus": 2.09, "young_moduli_along_x_y_z_GPa": [81.9, 114, 65.6], "linear_compressibilities_along_x_y_z_per_TPa": [3.52, 3.57, 7.67], "longitudinal_sound_speed_km_per_s": 4.74, "transverse_sound_speed_km_per_s": 2.56, "mean_sound_speed_km_per_s": 2.86, "debye_temperature_K": 349, "minimum_lattice_thermal_conductivity_W_per_m_K": 0.92}, "ground_state": {"method": "r²SCAN", "program": "our DFT code", "energy_above_hull_meV_per_atom": 0, "magnetic_order_without_4f_moments": "none"}, "notes_on_the_results": {"notes": ["The remaining notes are on the crystal's structure and ground state.", "Learned potentials relaxed some other structures of this formula and put them higher, and DFT didn't calculate them, so one may still be lower."]}, "run_times": {"this_property": ["Our DFT code, r²SCAN relaxation in a fixed cell for the elastic constants, 7 runs (24 atoms, 48 k-points): from 10 s (1 step) to 28 s (5 steps) on 16 vCPUs (AMD EPYC), summing to 2.2 min."]}}